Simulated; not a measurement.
{"formula": "LiScSiO4", "space_group": "Pnma", "property": "lattice thermal conductivity", "of": {"temperature_K": 300}, "method": {"name": "the phonons' Boltzmann equation with three-phonon, four-phonon and isotope scattering, and wave-like tunnelling between branches, on forces from r²SCAN", "program": "The DFT code, and phono3py 4.13, with our own scripts for the force constants, the four-phonon rates and the isotopes' scattering", "known_error": "In our test of r²SCAN near 300 K on 44 crystals that are bonded in three dimensions, it lay typically 13% above single crystals' measured values and 50% above polycrystals', and one in ten was off by a factor of 2. Our first tests had four-phonon rates from the quartic constants alone. With this record's method, on r²SCAN's or r²SCAN+rVV10's forces from the DFT code, 68 crystals' conductivities near 300 K lay a median of 12% above their measured values, and missed them by a factor of 1.3 on average. Most of those have no molecular ion."}, "notes": ["The conductivity is a mean over directions, for the perfect lattice as it is at 0 K, whether or not that survives to this temperature.", "The force constants were fitted to the forces in 50 randomly displaced supercells, with Born charges found by perturbation theory with r²SCAN.", "The strongest bonds set the cubic forces' share, which says little of a loosely held atom.", "The carriers' medians are weighted by the heat that each mode carries, and that of the free path needn't be the product of the other two. These medians follow whichever modes still carry the heat, so more scattering can raise them.", "Branches are counted from the lowest at each wavevector.", "The phonons' mesh has 189 wavevectors, and a listed mode's share of the heat is that of all its equivalent wavevectors together. The modes nearest Γ also stand for the longer waves that the mesh misses, so their shares, and those of the lowest frequencies, depend on the mesh.", "Tunnelling between branches is in the conductivity, and is left out of the shares of the heat and of the medians.", "An element's sites are numbered in the order in which the structure lists them.", "Wavevectors q are in the reciprocal axes of the conventional cell.", "The remaining notes are on the crystal's structure and ground state.", "The gap in r²SCAN is typically 20 to 30% too narrow, by our tests."], "structure": {"cell": {"a": 10.414, "b": 5.97, "c": 4.807}, "sites": [["Li", "4a", 0, 0, 0], ["Sc", "4c", 0.2256, 0.25, 0.4924], ["Si", "4c", 0.4094, 0.25, 0.9314], ["O", "4c", 0.0528, 0.25, 0.699], ["O", "4c", 0.4004, 0.25, 0.2646], ["O", "8d", 0.1679, 0.5393, 0.2824]], "relaxed_in": "r²SCAN", "starting_structure": "a measured one from the Crystallography Open Database"}, "values": {"conductivity_W_per_m_K": 5.0, "conductivity_by_axis_W_per_m_K": {"a": 4.1, "b": 5.7, "c": 5.1}, "isotopically_pure_conductivity_W_per_m_K": 5.0, "conductivity_in_100_nm_grains_W_per_m_K": 3.8, "conductivity_by_axis_within_one_100_nm_grain_W_per_m_K": {"a": 3.4, "b": 4.3, "c": 3.8}, "frequency_below_which_heat_is_carried_in_100_nm_grains_cm-1": {"50%": 106, "90%": 282}, "percent_of_heat_by_the_lowest_three_branches_in_100_nm_grains": 63, "lattice_thermal_diffusivity_mm2_per_s": 1.9, "isochoric_heat_capacity_MJ_per_m3_K": 2.68, "heat_carriers": {"median_free_path_nm": 23, "median_speed_km_per_s": 4.2, "median_lifetime_ps": 5.0, "percent_of_heat_capacity_that_carries_half_the_heat": 0.81}, "frequency_below_which_heat_is_carried_cm-1": {"50%": 87, "90%": 230}, "percent_of_heat_by_frequency_cm-1": {"0 to 50": 10, "50 to 100": 47, "100 to 150": 25, "150 to 200": 6, "200 to 250": 3, "250 to 300": 2, "300 to 350": 1, "350 to 400": 1, "over 400": 4}, "percent_of_heat_by_branch": {"1": 19, "2": 38, "3": 14, "4": 6, "5": 5, "6": 1, "7 to 84": 16}, "modes_that_carry_the_most_heat": [{"branch": 2, "at": "q = (0, 1/7, 1/9)", "equivalent_wavevectors": 4, "frequency_cm-1": 55, "speed_km_per_s": 4.9, "lifetime_ps": 33, "percent_of_heat": 7.3}, {"branch": 2, "at": "q = (1/3, 0, 1/9)", "equivalent_wavevectors": 4, "frequency_cm-1": 63, "speed_km_per_s": 4.6, "lifetime_ps": 15, "percent_of_heat": 3.9}, {"branch": 3, "at": "q = (0, 1/7, 0)", "equivalent_wavevectors": 2, "frequency_cm-1": 65, "speed_km_per_s": 7.8, "lifetime_ps": 12, "percent_of_heat": 3.8}, {"branch": 2, "at": "q = (1/3, 1/7, 1/9)", "equivalent_wavevectors": 8, "frequency_cm-1": 73, "speed_km_per_s": 4.5, "lifetime_ps": 9.2, "percent_of_heat": 3.7}, {"branch": 2, "at": "q = (1/3, 1/7, 0)", "equivalent_wavevectors": 4, "frequency_cm-1": 62, "speed_km_per_s": 4.4, "lifetime_ps": 14, "percent_of_heat": 3.2}, {"branch": 1, "at": "q = (1/3, 1/7, 1/9)", "equivalent_wavevectors": 8, "frequency_cm-1": 70, "speed_km_per_s": 4.4, "lifetime_ps": 7.2, "percent_of_heat": 2.7}, {"branch": 2, "at": "q = (0, 1/7, 0)", "equivalent_wavevectors": 2, "frequency_cm-1": 38, "speed_km_per_s": 4.7, "lifetime_ps": 23, "percent_of_heat": 2.7}, {"branch": 3, "at": "q = (0, 0, 1/9)", "equivalent_wavevectors": 2, "frequency_cm-1": 63, "speed_km_per_s": 8.0, "lifetime_ps": 8.5, "percent_of_heat": 2.7}], "heat_capacity_weighted_anharmonic_linewidth_percent_of_frequency": 2.7, "cubic_forces_at_classical_thermal_displacements_percent_of_harmonic": 14, "four_phonon_percent_of_heat_carrying_phonons_scattering": 8, "tunnelling_percent_of_conductivity": 12}, "ground_state": {"method": "r²SCAN", "program": "dft", "energy_above_hull_meV_per_atom": 0, "magnetic_order": "none"}, "notes_on_the_results": {"notes": ["The isotopes' scattering is by Tamura's formula, with each atom's density of modes from our own sum over 11,904 wavevectors, in place of phono3py's widths.", "The four-phonon rates are our own sum of the golden rule. Beside the quartic constants, their amplitude has the cubic ones in second order, which cancel much of the quartic term where stiff bonds swing.", "Resonances, which the three-phonon rates already count, are subtracted from the four-phonon ones, and a rate that then falls below zero is set to zero.", "The conductivity along a may not be converged, since the mesh of phonons has no more wavevectors along a than the coarser one that checks it.", "The conductivity would be 8% higher without four-phonon scattering, and unchanged in the relaxation-time approximation.", "Our own correction for the longest sound waves, which phono3py's mesh samples poorly, gives 14% of the conductivity.", "The grains' walls are taken to scatter every phonon. The conductivity in grains includes 0.60 W/(m K) of tunnelling, which was calculated again with the walls' scattering added to the modes' widths. The values by axis within one grain include tunnelling.", "Tunnelling isn't calculated again for the mean values without four-phonon scattering and with one isotope of each element, but is held at 0.59 W/(m K).", "By the fitted force constants, the lowest optical mode at Γ is 110 cm⁻¹, moving the atoms mostly along c, with 44% of its kinetic energy on O (31% on O3 and 10% on O2), 41% on Sc and 16% on Si; and the lowest mode of the waves that double the cell, at q = (1/2, 0, 0), is 68 cm⁻¹, moving the atoms mostly along c, with 43% of its kinetic energy on O (24% on O3 and 11% on O2), 35% on Sc and 18% on Si. A mode can be low because its atoms are heavy, so these shares needn't show which atom is held most loosely.", "A separate calculation of its harmonic spectrum, by frozen waves, found no imaginary mode at its own wavevectors."]}, "run_times": {"this_property": ["Drawing of randomly displaced supercells: 3 s on 4 vCPUs (AMD EPYC).", "r²SCAN single point, 54 runs: from 8 s (112 atoms, 2 k-points) to 26 s (140 atoms, 6 k-points) on 16 vCPUs, summing to 13 min.", "r²SCAN DFPT permittivity and Born charges with their ground state (28 atoms, 36 k-points, further k-points of its own for the field's response): 11 s on 16 vCPUs (AMD EPYC).", "phono3py and our own script, phonon Boltzmann transport with three-phonon scattering and randomly sampled four-phonon processes, after a fit of force constants to given forces (28 atoms, 189 three-phonon q-points): 23 min on 16 vCPUs (AMD EPYC).", "Together these used 9.6 vCPU-hours."]}}